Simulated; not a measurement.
{"material": "amorphous Si₅₈N₄₂ at 2.301 g/cm³", "family": "covalent amorphous films", "design": {"base": "Si", "second": "N", "second_percent": 42, "third": null, "third_percent": 0, "fourth": null, "fourth_percent": 0, "packing": 83}, "nominal_atomic_percent": {"N": 42.0, "Si": 58.0}, "method": "One cell of this glass, which learned potentials quenched from the melt and DFT then relaxed. One cell's values scatter about the glass's. Springs hindered gas molecules from forming while it was hot, and where there is Si they also hinder any O from bonding to C or H. The density is an input. So fast a quench leaves far more dangling bonds than a real film has, and the composition may really crystallise or unmix. VASP then calculated the cells in r²SCAN+rVV10 at one k-point, without spin. A cell counts as relaxed if no force is over 0.15 eV/Å. A learned potential proposes how the ions follow a strain or a field, and directions in which it slides are pinned. That can leave one cell's modulus a fifth too high. The moduli are Voigt's averages, an upper bound. Neighbours are counted within 0.4 Å of the sum of their covalent radii but not across four-membered rings, and their means are over the atoms other than hydrogen. The mean bond length averages each kind of bond's median, and leaves out bonds to hydrogen. The formation energy is from the elements' crystals and molecules, whose runs had their own cutoff and k-meshes, with no correction. The electrons' responses are plain r²SCAN's. The spectrum is of independent electrons on a finer mesh, with the empty bands raised by HSE06's shift. The index is at 633 nm, from ε∞ in a finite field, with that spectrum's dispersion. A defect's absorption can pull a cell's index below √ε∞.", "check_against_measurements": {"summary": "Against measurements on deposited films, at their measured densities, this method's mean error, and its root-mean-square error in a change, were: Young's modulus 15% high and 31% (9 cases, and 4 with no value); index 31% high and 76% (10 cases, and 7 with no value); dielectric constant κ 4% low and 23% (13 cases, and 1 with no value). Over amorphous materials of all sorts, they were 1% high and 2% for 50 bond lengths, and 1% high and 13% for 53 coordination numbers. The index did no better than predicting no change. No formation energy or thermal conductivity was compared.", "properties": {"Young's modulus": {"bar": "missed, with an error in a change of 31%, against a bar of 22% and 143% for predicting no change", "least_change_taken_as_resolved": "37%"}, "dielectric constant κ": {"bar": "missed, with an error in a change of 23%, against a bar of 15% and 40% for predicting no change", "least_change_taken_as_resolved": "27%"}, "mean bond length": {"bar": "missed, with an error in a change of 2.7% among films, against a bar of 2% and 22% for predicting no change", "least_change_taken_as_resolved": "4%"}, "mean coordination number": {"bar": "missed, with an error in a change of 13% (15% among films), against a bar of 10% and 69% for predicting no change", "least_change_taken_as_resolved": "17%"}}, "failed": {"refractive index": "an error in a change of 76%, against a bar of 3.5% and 18% for predicting no change"}}, "atoms_in_the_cell": {"N": 42, "Si": 58}, "density_g_per_cm3": 2.301, "youngs_modulus_gpa": 139.811, "mean_coordination": 3.48, "mean_bond_length_angstrom": 1.957, "formation_energy_ev_per_atom": -0.597, "pressure_gpa": -8.236, "static_dielectric_constant": 11.233, "refractive_index": 2.982, "bulk_modulus_gpa": 78.944, "shear_modulus_gpa": 58.021, "electronic_dielectric_constant": 7.507, "hse06_gap_between_levels_at_gamma_ev": 0.984, "failures": [], "structure_from_the_learned_potential": {"cubic_cell_side_angstrom": 11.696, "positions_angstrom": {"N": [[8.246, 5.259, 4.283], [5.888, 7.363, 3.043], [7.3, 4.777, 10.789], [6.331, 10.019, 9.94], [2.096, 5.708, 4.859], [9.1, 9.754, 8.86], [10.208, 5.662, 6.162], [0.531, 4.819, 11.001], [9.536, 8.293, 6.861], [4.745, 7.206, 7.12], [8.356, 0.565, 2.824], [2.679, 0.923, 0.285], [4.284, 10.158, 0.154], [2.36, 2.66, 9.825], [10.149, 7.421, 3.985], [7.227, 9.798, 3.823], [1.277, 7.982, 3.347], [3.802, 7.591, 10.489], [8.679, 9.127, 11.519], [5.635, 5.558, 1.298], [3.596, 7.694, 1.597], [1.704, 9.736, 1.052], [4.245, 9.971, 7.89], [10.968, 8.165, 1.337], [0.952, 7.71, 10.806], [9.024, 5.216, 8.618], [2.224, 7.993, 8.215], [0.044, 0.606, 9.427], [9.894, 6.519, 11.013], [2.944, 8.615, 5.522], [5.013, 2.83, 11.335], [6.866, 8.895, 7.361], [11.242, 10.018, 10.874], [8.406, 6.943, 1.73], [0.369, 7.688, 6.052], [7.68, 7.461, 9.543], [0.045, 9.645, 8.078], [2.302, 0.56, 7.952], [2.179, 10.236, 9.993], [4.316, 0.386, 9.845], [11.514, 6.546, 8.622], [6.18, 8.058, 0.279]], "Si": [[4.521, 6.403, 2.446], [10.401, 7.321, 5.7], [7.173, 8.687, 10.722], [2.603, 2.779, 3.438], [3.975, 5.775, 10.078], [3.496, 0.731, 4.59], [10.044, 0.887, 10.02], [1.252, 1.74, 8.744], [9.145, 6.196, 3.146], [9.793, 2.356, 6.424], [0.556, 7.953, 7.753], [6.939, 0.565, 7.257], [6.399, 1.653, 11.612], [3.551, 8.457, 7.172], [2.164, 4.138, 10.83], [6.018, 10.163, 8.167], [11.464, 7.365, 2.812], [0.449, 10.595, 9.501], [5.171, 1.863, 6.14], [6.693, 6.981, 1.565], [9.645, 4.435, 5.059], [3.632, 1.799, 10.724], [5.096, 4.266, 5.81], [11.175, 4.945, 2.756], [0.365, 8.934, 0.24], [2.491, 8.817, 2.393], [9.04, 0.049, 6.087], [3.303, 11.148, 8.781], [8.297, 8.385, 8.157], [3.701, 9.736, 4.252], [11.567, 6.364, 10.378], [7.583, 4.563, 7.728], [7.947, 3.129, 10.558], [8.168, 1.454, 1.488], [7.108, 5.504, 5.634], [2.879, 1.619, 6.625], [10.6, 5.274, 7.81], [5.968, 8.764, 4.115], [1.031, 4.247, 4.738], [4.468, 8.376, 0.222], [3.538, 4.94, 4.12], [5.409, 11.174, 10.882], [1.995, 2.491, 1.1], [6.183, 7.724, 6.227], [10.105, 9.901, 7.438], [9.558, 10.224, 10.47], [1.719, 7.463, 4.977], [2.341, 8.264, 9.907], [8.461, 5.98, 10.058], [5.596, 4.693, 11.435], [8.14, 11.117, 3.981], [11.643, 3.744, 0.677], [2.679, 10.853, 0.101], [9.472, 7.715, 0.555], [0.217, 3.265, 7.062], [9.788, 2.427, 0.117], [8.323, 2.143, 8.407], [5.0, 5.608, 7.847]]}}, "structure_relaxed_by_dft": {"cubic_cell_side_angstrom": 11.696, "positions_angstrom": {"N": [[8.239, 5.281, 4.303], [5.898, 7.387, 3.047], [7.289, 4.771, 10.789], [6.334, 10.02, 9.936], [2.091, 5.702, 4.88], [9.124, 9.712, 8.882], [10.206, 5.645, 6.164], [0.52, 4.795, 11.001], [9.551, 8.266, 6.886], [4.772, 7.24, 7.117], [8.53, 0.593, 2.884], [2.696, 0.945, 0.312], [4.297, 10.156, 0.146], [2.398, 2.668, 9.835], [10.158, 7.405, 3.98], [7.174, 9.88, 3.773], [1.28, 7.952, 3.347], [3.814, 7.575, 10.497], [8.685, 9.102, 11.521], [5.642, 5.568, 1.311], [3.608, 7.691, 1.609], [1.725, 9.712, 1.045], [4.247, 9.979, 7.893], [10.989, 8.138, 1.325], [0.973, 7.686, 10.8], [8.987, 5.253, 8.585], [2.233, 7.989, 8.207], [0.114, 0.56, 9.512], [9.902, 6.513, 10.995], [2.95, 8.634, 5.508], [5.052, 2.821, 11.375], [6.886, 8.918, 7.352], [11.256, 9.969, 10.872], [8.417, 6.922, 1.716], [0.369, 7.67, 6.054], [7.666, 7.455, 9.551], [0.045, 9.624, 8.087], [2.307, 0.585, 7.956], [2.202, 10.206, 9.996], [4.301, 0.387, 9.868], [11.531, 6.523, 8.618], [6.186, 8.057, 0.28]], "Si": [[4.534, 6.41, 2.466], [10.399, 7.304, 5.702], [7.175, 8.683, 10.724], [2.566, 2.782, 3.462], [3.988, 5.769, 10.093], [3.52, 0.678, 4.571], [10.043, 0.864, 9.876], [1.25, 1.731, 8.799], [9.145, 6.183, 3.146], [9.782, 2.324, 6.53], [0.554, 7.934, 7.755], [6.873, 0.601, 7.241], [6.447, 1.662, 11.601], [3.557, 8.469, 7.167], [2.171, 4.146, 10.817], [6.026, 10.182, 8.165], [11.47, 7.322, 2.799], [0.474, 10.561, 9.521], [5.131, 1.816, 6.038], [6.703, 6.997, 1.573], [9.592, 4.409, 5.101], [3.663, 1.812, 10.744], [5.071, 4.245, 5.825], [11.162, 4.929, 2.731], [0.381, 8.91, 0.231], [2.491, 8.807, 2.399], [9.012, 0.029, 6.145], [3.302, 11.161, 8.776], [8.298, 8.369, 8.169], [3.678, 9.773, 4.238], [11.576, 6.351, 10.374], [7.455, 4.715, 7.702], [7.974, 3.134, 10.486], [8.255, 1.38, 1.493], [7.051, 5.589, 5.586], [2.812, 1.607, 6.568], [10.591, 5.253, 7.814], [5.935, 8.821, 4.097], [1.0, 4.251, 4.826], [4.478, 8.372, 0.227], [3.536, 4.946, 4.13], [5.422, 11.181, 10.886], [1.986, 2.508, 1.108], [6.184, 7.781, 6.194], [10.109, 9.881, 7.457], [9.566, 10.228, 10.494], [1.723, 7.459, 4.985], [2.355, 8.248, 9.899], [8.46, 5.976, 10.057], [5.608, 4.679, 11.461], [8.134, 11.156, 4.012], [11.598, 3.724, 0.648], [2.691, 10.854, 0.112], [9.489, 7.703, 0.544], [0.225, 3.216, 7.161], [9.767, 2.405, 0.023], [8.063, 2.422, 8.24], [5.036, 5.633, 7.832]]}}, "run_times": ["melt and quenches on learned NEPs in LAMMPS, and an anneal on PET-MAD-S 1.6, 6 runs (100 atoms): 2,469 to 5,975 s each on 4 vCPUs (AMD EPYC, Intel Xeon).", "r²SCAN+rVV10 relaxation in VASP, 5 runs (100 atoms): 708 to 1,169 s each on 16 vCPUs (AMD EPYC, Intel Xeon).", "r²SCAN response to a field in VASP, 4 runs (100 atoms): 1,042 to 3,832 s each on 16 vCPUs (AMD EPYC, Intel Xeon).", "r²SCAN response to a field in VASP (again, by damped steps, as the Born charges had missed their sum rule), 3 runs (100 atoms): 6,311 to 7,394 s each on 16 vCPUs (AMD EPYC).", "r²SCAN+rVV10 force constants in VASP, 4 runs (100 atoms): 801 to 1,565 s each on 16 vCPUs (AMD EPYC, Intel Xeon).", "r²SCAN+rVV10 elastic constants in VASP, 5 runs (100 atoms): 770 to 1,224 s each on 16 vCPUs (AMD EPYC, Intel Xeon).", "HSE06 levels in VASP, 4 runs (100 atoms): 108 to 127 s each on 16 vCPUs (AMD EPYC, Intel Xeon).", "r²SCAN optical spectrum in VASP, 4 runs (100 atoms): 388 to 1,026 s each on 16 vCPUs (AMD EPYC, Intel Xeon).", "r²SCAN response to a field in VASP (again, by damped steps, as the Born charges had missed their sum rule), with no result: 10,956 s on 16 vCPUs (AMD EPYC)."]}